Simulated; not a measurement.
{"formula": "SrTiV2O8", "space_group": "P-3m1", "property": "refractive index and optical absorption", "method": {"name": "r²SCAN by independent particles, moved to HSE06's gap, without excitons, local fields, phonons or spin–orbit coupling", "program": "dft", "known_error": "In our tests on 54 crystals with direct gaps over 1.2 eV, it missed the refractive index measured below the gap by 3% on average, while Abbe numbers were about a quarter too high, and absorption near the edge was often only half the measured."}, "notes": ["The onsets share the error of HSE06's gap. In our tests on 25 oxides of early transition metals to which it gave 2 to 4 eV, HSE06 missed the measured gap, mostly an edge of absorption, by 0.4 eV on average, and was usually too wide.", "The remaining notes are on the crystal's structure and ground state.", "In our tests on thirteen oxides of pentavalent V, the gap in r²SCAN was from 13% narrower than the measured one to 30% wider, and more often wider."], "caution": "The crystal's structure or ground state is in some doubt; see the notes after the results.", "values": {"refractive_index_at_long_wavelengths": 2.06, "electronic_permittivity": 4.26, "refractive_index_at_589_nm": 2.14, "refractive_index_at_589_nm_by_polarisation": {"across c": 2.13, "along c": 2.18}, "birefringence_at_long_wavelengths": 0.053, "birefringence_at_589_nm": 0.046, "abbe_number": 18, "onset_of_direct_absorption_at_1_per_μm_eV": 4.12, "onset_above_band_gap_eV": 0.36, "onset_of_direct_absorption_at_10_per_μm_eV": 4.2, "direct_absorption_at_589_nm_per_μm": 0, "efficiency_of_an_ideal_solar_cell_0.5_μm_thick_by_direct_absorption_percent": 0.0}, "structure": {"cell": {"a": 5.493, "c": 6.694}, "sites": [["Sr", "1a", 0, 0, 0], ["Ti", "1b", 0, 0, 0.5], ["V", "2d", "1/3", "2/3", 0.2431], ["O", "2d", "1/3", "2/3", 0.9987], ["O", "6i", 0.1599, 0.8401, 0.3207]], "relaxed_in": "r²SCAN", "starting_structure": "a calculated one from the Alexandria database"}, "ground_state": {"method": "r²SCAN", "program": "dft", "energy_above_hull_meV_per_atom": 17, "magnetic_order": "none"}, "notes_on_the_results": {"notes": ["Every transition is moved up by 1.09 eV, which makes the least direct gap 3.76 eV, as in HSE06. That is also its band gap.", "The transition across r²SCAN's least direct gap, at Γ, is forbidden or nearly so: its Kane energy 2|p|²/m is under 0.01 eV. The first transition at that point whose mean Kane energy is 1 eV or more lies 0.37 eV higher.", "Direct absorption that is under 1 per μm, but can still matter in a thick piece, begins at the least direct gap of 3.76 eV.", "The polarisations' onsets lie close together: their spread, from where one reaches 1 per μm to where all do, is 0.06 eV.", "Up to 11 eV, the mean ε₂, smoothed by 0.1 eV, has peaks of 6.9 at 5.4 eV, 4.2 at 8.5 eV and 4.8 at 9.5 eV.", "The remaining notes are on the crystal's structure and ground state.", "The crystal lies 17 meV per atom above another structure of this formula, one built by analogy with a form of SrTiP₂O₈, in space group C2/c."]}, "run_times": {"this_property": ["HSE06 single point with band energies (12 atoms, 72 k-points, bands at 1 k-point): 13 s on 16 vCPUs (AMD EPYC).", "r²SCAN single point with independent-particle optics (12 atoms, 5×5×5 k-mesh, 106 bands, k·p interpolation between the k-points): 44 s on 4 vCPUs (AMD EPYC).", "r²SCAN single point with independent-particle optics (12 atoms, 5×5×5 k-mesh, 1 k-point for the optics, 40 empty bands): 13 s on 4 vCPUs (AMD EPYC).", "Together these used 7.3 vCPU-minutes."]}}